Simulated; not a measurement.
{"formula": "KNa9Tl3", "space_group": "C2/m", "property": "plasma frequency and Fermi velocity", "method": {"name": "r²SCAN", "program": "The DFT code and BoltzTraP2 26.3.1", "known_error": "In our tests on 28 metals, its plasma frequencies missed the measured ones by 13% in the median and were mostly too high, most of all in the magnets Fe and FeSn, at 1.7 and 2.6 times the measured."}, "notes": ["The sums over the Fermi surface are at 300 K, without spin–orbit coupling. The plasma frequency is Drude's, unscreened. All electrons are taken to have one mean free path λ, which isn't calculated. Correlations that make electrons heavier are left out.", "These are the figures of the magnetic order that is given, and can change much with that order."], "caution": "Some of these results are doubtful; see the notes after them.", "structure": {"cell": {"a": 6.559, "b": 16.295, "c": 8.846, "beta": 111.8}, "sites": [["K", "2a", 0, 0, 0], ["Na", "2d", 0, 0.5, 0.5], ["Na", "8j", 0.1258, 0.3868, 0.2184], ["Na", "8j", 0.1537, 0.1749, 0.3338], ["Tl", "2c", 0, 0, 0.5], ["Tl", "4e", 0.25, 0.25, 0]], "relaxed_in": "r²SCAN", "starting_structure": "a calculated one from the Alexandria database"}, "values": {"plasma_frequency_eV": 3.56, "rms_fermi_velocity_1e5_m_per_s": 6.08, "resistivity_times_mean_free_path_1e-16_ohm_m2": 25.5, "lowest_plasma_frequency_eV": 2.89, "highest_plasma_frequency_eV": 4.5, "resistivity_times_mean_free_path_along_best_axis_1e-16_ohm_m2": 17.6, "resistivity_times_mean_free_path_along_worst_axis_1e-16_ohm_m2": 34.0, "spin_polarisation_of_current_percent": 19}, "ground_state": {"method": "r²SCAN", "program": "dft", "energy_above_hull_meV_per_atom": 15, "magnetic_order": "ferromagnetic", "kind_of_order_is_decided_in_this_method": false}, "notes_on_the_results": {"notes": ["The plasma frequency is 4.50 eV at 6° from a, 3.06 at 6° from the normal to the ab plane and 2.89 along b, with a root mean square of 3.56.", "The resistivity times λ is 17.6 × 10⁻¹⁶ Ω m² at 8° from a, 31.6 at 8° from the normal to the ab plane and 34.0 along b, with a harmonic mean of 25.5.", "The mean plasma frequency is 2.74 eV for the majority spin and 2.27 eV for the minority spin, which add in squares. In these sums the two spins have 0.27 and 0.17 states per eV and atom, with root-mean-square velocities of 5.99 and 6.21 × 10⁵ m/s. With one relaxation time, the current's spin polarisation is 19%, in favour of the majority spin.", "A check of the slopes at some points suggests that the interpolation makes the plasma frequency about 4% too low.", "The remaining notes are on the crystal's structure and ground state.", "The magnetic order is undecided, since no order with opposed spins was tried. DFT often gives a metal weak moments that the real one lacks, so this one's may not be real."]}, "run_times": {"this_property": ["r²SCAN single point with band energies, 17 runs (13 atoms, 240 k-points, spin-polarised): from 80 s (bands at 144 k-points) to 7.3 min (bands at 1,408 k-points) on 16 vCPUs (Intel Xeon), summing to 48 min.", "BoltzTraP2, band interpolation and Boltzmann transport, 5 runs (13 atoms, 14 bands): from 6 s (64 irreducible k-points) to 39 s (2,816 irreducible k-points) on 4 vCPUs (AMD EPYC), summing to 68 s.", "BoltzTraP2, band interpolation and Boltzmann transport (13 atoms, 14 bands, 8,327 irreducible k-points): 2.9 min on 32 vCPUs (Intel Xeon).", "Together these used 14 vCPU-hours."]}}